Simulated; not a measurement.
{"formula": "Ti2.5Sc2.5Ge3", "space_group": "P6_3/mcm", "property": "random alloy", "of": {"alloy": "(Ti1-xScx)5Ge3", "x": 0.5}, "method": {"name": "r²SCAN on a special quasirandom cell of 64 atoms, at 0 K and without the entropy of mixing", "program": "The DFT code, and icet 4.0 for the arrangement", "known_error": "We have no test on such alloys, and in our tests on eight alloys of two metals, the mixing energy missed the measured or fitted one by 17 meV per atom on average, and by 48 in Cu–Au."}, "notes": ["Neither end member was found to have moments, and the cell was calculated without spin.", "Ti is spread evenly over 2 kinds of site, though real atoms may prefer one.", "The formation energy is relative to hcp Sc (ferromagnetic in r²SCAN, unlike the real metal; the moments lower that metal by about 40 meV per Sc atom), ω-Ti (lower in r²SCAN than its usual form) and diamond Ge."], "values": {"mixing_energy_meV_per_atom": 60.4, "interaction_parameter_eV_per_shared_site": 0.387, "formation_energy_eV_per_atom": -0.774, "density_g_per_cm3": 5.2, "volume_Å3_per_atom": 17.95, "volume_above_vegards_law_percent": -0.3}, "structure": {"cell": {"a": 7.748, "c": 5.523}, "sites": [[{"Ti": 0.5, "Sc": 0.5}, "4d", "1/3", "2/3", 0], [{"Ti": 0.5, "Sc": 0.5}, "6g", 0.2462, 0, 0.25], ["Ge", "6g", 0.6107, 0, 0.25]], "relaxed_in": "r²SCAN", "starting_structure": "one between the relaxed Ti5Ge3 and Sc5Ge3, both begun in the structure of Ti5Ge3, which is a measured one from the Crystallography Open Database"}, "ground_state": {"method": "r²SCAN", "program": "dft", "energy_above_hull_meV_per_atom": 60}, "notes_on_the_results": {"notes": ["The mixing energy takes the end members on the cell's own k-points, and would be 60.5 meV per atom with them on their usual meshes. In our tests on small cells of metals, the k-points left errors of up to 4 meV per atom in the mixing energy.", "The structure is the supercell's average, in Ti5Ge3's symmetry, and the atoms lie up to 0.20 Å from its sites. A learned potential took the relaxation's first steps, and DFT finished it."]}, "run_times": {"this_property": ["r²SCAN single point, 10 runs (16 atoms): from 8 s (175 k-points, light settings) to 38 s (175 k-points, spin-polarised, light settings) on 4 vCPUs (AMD EPYC), summing to 3.4 min.", "r²SCAN single point, 3 runs (spin-polarised, light settings): from 9 s (16 atoms, 175 k-points) to 50 s (32 atoms, 100 k-points) on 16 vCPUs (AMD EPYC), summing to 96 s.", "r²SCAN relaxation (16 atoms, 175 k-points, 5 steps): 8 s on 16 vCPUs (AMD EPYC).", "r²SCAN single point with band energies (16 atoms, 216 k-points, bands at 104 k-points): 13 s on 16 vCPUs (AMD EPYC).", "The learned potential PET-MAD, first guess at the structure, which DFT may not use (16 atoms): 12 s on 4 vCPUs (AMD EPYC).", "r²SCAN single point, 9 runs (16 atoms): from 13 s (150 k-points, light settings) to 68 s (384 k-points) on 4 vCPUs (AMD EPYC), summing to 5.2 min.", "r²SCAN single point, 7 runs: from 11 s (16 atoms, 441 k-points) to 4.2 min (64 atoms, 96 k-points) on 16 vCPUs (AMD EPYC), summing to 7.0 min.", "r²SCAN relaxation, 2 runs: 10 s (16 atoms, 175 k-points, 5 steps) and 4.1 min (64 atoms, 48 k-points, 4 steps) on 16 vCPUs (AMD EPYC).", "r²SCAN single point with band energies (16 atoms, 175 k-points, bands at 92 k-points): 15 s on 16 vCPUs (AMD EPYC).", "The learned potential PET-MAD, relaxations of the shaken end members, with the choice of their supercell (64 atoms): 23 s on 4 vCPUs (Intel Xeon).", "icet and the learned potential PET-MAD, search for a special quasirandom structure, and its relaxation to start DFT from (64 atoms): 3.0 min on 4 vCPUs (AMD EPYC).", "Together these used 4.4 vCPU-hours.", "Its runs, timed or not, include those on its pure end members."]}}